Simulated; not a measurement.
{"film": "amorphous In–Zn oxide (In:Zn = 5:1)", "defect": "one Cl in place of an O", "series": "Cl atoms in place of O in amorphous In–Zn oxide (In:Zn = 5:1), from site to site", "method": "Plane-wave PAW DFT in our DFT code, at the one k-point (¼, ¼, ¼) and at the film's own fixed lattice. r²SCAN found the structures, with the middle of a smooth cutoff at 330 eV in the searches and then at 540 eV. HSE06, DD-PBE0 and HISS are single points at those structures, at 510 eV. DD-PBE0 has 1/ε∞ = 0.244 of exact exchange, by the film's calculated ε∞, and HISS is a double range-separated hybrid. An even number of electrons was relaxed without spin, and then tested for a lower magnetic state in r²SCAN, but not in the hybrids. \"HSE06, relaxed\" is no single point, but has each structure converged again in HSE06. At each charge DFT relaxed starting structures about the site. Where a first round of those gave a form of the wanted sort, with an even number of electrons, a learned potential proposed more. The lowest form of that sort was taken, which needn't be the lowest in the cell. Where hops were searched, it then settled, step by step, into any lower minimum that it reaches with its charge kept, either over less than 0.2 eV or, if that minimum is no hop away, by a way no higher than its lowest hop. The film wasn't annealed about it. At +1 it's the ion Cl⁻ at the chosen O's site, or within 2.5 Å of it. At −1, r²SCAN searched for a form that traps two further electrons on metals, of which one lies within 4.2 Å of that site or of the ion. Where there is none, or the level (+1/−1) lies over the conduction edge, it's a shallow donor as far as this search shows, and any such trap is at most metastable. Its starts had the ion at or beside its site, so that form and level are for an ion that has had no time to diffuse away. Parting into a neutral vacancy and a distant ion is often lower, and is estimated apart, where both were calculated. That adds the vacancy's formation energy to that of the added ion that is its cell's lowest in r²SCAN, with no interaction or barrier. Charge 0 wasn't searched, since all three traps of one electron that we tested gave it to the band in a larger cell. A formation energy has the Fermi level at the same method's conduction edge, counts Cl from ½Cl₂ and O from ½O₂ at rest, and has Kumagai and Oba's correction for a charge's images. A level (q/q′) is the Fermi level at which those charges' lowest forms tie. Unless they say otherwise, levels are counted from the same method's conduction edge in the perfect cell, with its atoms at rest, so a positive one is in the band. The valence edge is that cell's highest filled level, and a level under it means that the holes would rather be in the band. Two charges' forms may lie at different places, and what is calculated from both then includes the energy of that move. The edges are from a 2×2×2 mesh through Γ. Electrons that spread over more than a quarter of the atoms are the band's, and give no value. Atoms' charges and spins, lengths and harmonic wavenumbers are r²SCAN's, the last with all but the defect's own atoms held. A free energy adds the ideal gases, those atoms' modes and an O₂'s spin states, less the chosen O's three modes for each O of the film that those atoms include or replace, and no other change in the film's vibrations or edges. To see whether the glass itself had relaxed, each of r²SCAN's forms was undone and relaxed, which can miss a gain. A form one hop away wasn't, and may include one. It's the end of a hop that was recorded, and others may end lower. In, Ga and Zn count as bonded to O, F or N within 2.65, 2.35 and 2.5 Å, and to Cl within 0.35 more. Two anions are bonded within 2.1 Å, or 2.3 with Cl. A metal's count of O leaves out an added O₂. Its bond to O is broken or made if it passes that length by 0.15 Å on both sides. Coordinates are in Å from the middle of the defect's anions, or from the O that has most of a lone hole, as are a form's distances to the chosen site and to other forms. The film's change leaves out any atom that is added or taken out, with its bonds.", "film's_making": "The film is modelled by 7 cubic, periodic and stoichiometric cells of 174 atoms, with no surface and no hydrogen of their own. A learned potential cooled each from a melt, at 30 K/ps from 1,900 to 700 K, at no pressure. Most compositions were cooled more slowly, but those like this one then tend to crystallise. 1 more of this film's cells was dropped for beginning to crystallise. r²SCAN relaxed the cells to zero pressure, though a cube keeps a shear stress of about 1 GPa, and aged them: it put a vacancy (neutral, and +2) or a proton at each O, or a hydride beside each metal atom, relaxed, undid that and relaxed again, and kept any form that was over 0.04 eV lower with no O–O or metal–metal bond. A wider search can still find lower ones. A sputtered or ALD film isn't made so, and its structure may differ.", "known_errors": "At 30 sites of ten such defects in three compositions, r²SCAN's search was repeated with up to twice the starts and other random shakes. Of their 55 forms, 51 kept their energy within 0.05 eV. The other four differed by 0.3 to 0.5 eV (20 to 35% of r²SCAN's mean gap), two each way, so a search can miss a lower form. The two that fell were among the five traps beside F or Cl, so the level (+1/−1) may well be too high, there by 0.15 eV. In cells four times as large, relaxed again in r²SCAN at the lower cutoff and with no new search, 55 formation energies moved by 0.13 eV, and 39 levels by 0.12 (root mean squares; both about 9% of that gap). Those of charged added O, of two holes and of two trapped electrons moved by up to 0.5. At the same structures, 16 r²SCAN levels differed in VASP by 0.04 eV, and 47 formation energies by 0.08 (root mean squares; 3 and 6% of that gap). At 15 sites this defect's formation energy at +1 was higher there, by 0.13 eV (9%) on average, for a reason that we haven't traced. From each method's conduction edge, 27 two-electron levels of added O, and of N, F or Cl in an O's place, lay on average 0.60 eV higher in r²SCAN than in the RPA with G₀W₀'s edge, and 0.42 higher in HSE06 (20 and 14% of G₀W₀'s gap). DD-PBE0's and HISS's differed from the RPA's by 2 and 4% of it (root mean squares).", "lab_check": "No energy or level of this defect in an amorphous film was compared with a measurement, so those and their trends with composition are unchecked. In crystals, the enthalpies of making ZnCl₂, GaCl₃ and InCl₃ from their metals' oxides and Cl₂, with O₂ given off, were compared with measured ones, at 298 K and with r²SCAN's harmonic modes. HSE06's were 0.06 eV off for each Cl (a root mean square; 25% of these small enthalpies), within our bar of 0.2 eV, r²SCAN's 28%, DD-PBE0's 24% and HISS's 9%. HSE06's changes between metals were off by 12% of the measured changes, within our bar of 50%. None has dispersion, which would lower these open crystals, so errors may cancel there. HSE06's gap of amorphous InGaZnO₄ is 21% under measured ones, and DD-PBE0's and HISS's are 8 to 9% over.", "cell": {"atoms": "In60 Zn12 O102", "side_Å": 13.24, "film's_density_g/cm³": 6.63}, "site": "cell 5, site 113 (In3), an O that was chosen at random, apart from its cell's others, though its defect then led to a lower form of the cell", "that_O_in_the_perfect_film": {"its_metals_(and_how_many_O_each_has)": "In at 2.04 Å (5 O), In at 2.07 Å (6 O), In at 2.11 Å (5 O)", "Bader_charge_e": -1.26, "electron's_potential_energy_over_the_mean_at_O_eV": 0.33, "atoms_within_3.5_Å_of_it_xyz": "O 0.00 0.00 0.00; In -0.02 0.68 1.92; In -0.18 -1.79 -1.02; In -1.82 0.88 -0.60; O -0.90 2.34 0.74; O -0.81 -2.67 0.78; O 0.11 2.01 -2.11; O -2.27 -1.07 -1.63; O 2.03 -2.15 -0.92; O 0.16 -0.73 -3.04; O -3.07 -0.23 0.78; Zn -2.20 -1.78 1.74; O 1.76 1.61 2.50; In 0.42 3.39 -0.66"}, "cell's_gap_eV": {"r²SCAN": 0.8, "HSE06": 1.85, "DD-PBE0": 2.48, "HISS": 2.75, "HSE06, relaxed": 1.9}, "calculated_static_permittivity_in_the_correction": 15.4, "charges": [{"charge": "+1", "starting_structures": "23", "it_is": "a chloride ion", "its_anions": [{"atom": "Cl", "its_metals_(and_how_many_O_each_has)": "In at 2.72 Å (4 O), Zn at 2.76 Å (4 O), In at 2.90 Å (5 O)", "Bader_charge_e": -0.71}], "from_the_chosen_site_Å": 2.01, "film's_change": {"furthest_move": "O by 1.72 Å", "move_over_0.5_Å": "1 O", "bonds_broken": "1 In–O", "bonds_made": "1 In–O and 1 Zn–O"}, "atoms_within_3.5_Å_xyz": "Cl 0.00 0.00 0.00; In -0.37 0.37 -2.67; Zn 2.19 -1.28 1.08; O 0.08 -2.83 -0.59; In -1.83 0.00 2.25; O -1.90 1.42 -1.75; O 0.38 2.86 0.74; In -1.97 -2.18 -0.83; O -0.17 1.03 2.91; O 1.57 -0.38 -2.71; O -2.60 -1.52 1.05; In -1.46 2.81 -0.34; O 3.02 0.47 0.97; In 1.67 1.82 2.04; O 1.03 -1.96 2.40; O -2.75 1.57 1.04; O -1.69 -1.24 -2.73", "its_own_atoms'_wavenumbers_cm⁻¹": [200, 194, 152], "formation_energy_eV": {"r²SCAN": 0.0, "HSE06": 0.25, "DD-PBE0": 0.53, "HISS": 0.74, "HSE06, relaxed": 0.28}, "of_which_the_images'_correction_in_r²SCAN_eV": 0.08, "to_add_for_a_free_energy_eV": {"against": "1 bar of Cl₂ and 0.2 bar of O₂", "100 °C": -0.06, "250 °C": -0.08}}, {"charge": "−1", "starting_structures": "44, of which 36 shared their charge with a band, or had no bond to hold it", "it_is": "a chloride ion, with two electrons trapped near it", "its_anions": [{"atom": "Cl", "its_metals_(and_how_many_O_each_has)": "In at 2.55 Å (5 O), In at 2.57 Å (5 O), In at 2.92 Å (5 O)", "Bader_charge_e": -0.68}], "trapped_electrons": {"of_the_highest_filled_level": "In with 3 O has 27% (and gains 0.91 e), In with 4 O has 6% (and gains 0.14 e)", "closest_of_those_metals": "In–In at 3.15 Å, against 5.50 in the perfect film"}, "from_the_chosen_site_Å": 0.78, "film's_change": {"furthest_move": "In by 2.33 Å", "move_over_0.5_Å": "4 In and 5 O", "bonds_broken": "8 In–O", "bonds_made": "4 In–O"}, "atoms_within_3.5_Å_xyz": "Cl 0.00 0.00 0.00; In -1.13 1.01 2.05; In -1.00 -1.91 -1.39; O 1.19 -2.28 -1.23; In -2.56 1.10 -0.87; O -1.58 2.42 0.47; O 0.75 1.77 2.37; O -0.81 1.96 -2.22; O -1.65 -2.67 0.42; O 2.25 -1.38 1.81; In 2.66 1.67 -0.81; O -3.10 0.15 0.97; Zn 1.40 -2.86 0.63; O -0.56 -0.74 -3.23; In 0.77 0.88 -3.20; O -0.25 -0.53 3.38; In -0.05 3.35 -0.91", "its_own_atoms'_wavenumbers_cm⁻¹": [284, 177, 158], "trapped_electrons'_Kohn–Sham_level_from_the_conduction_edge_eV": {"r²SCAN": -0.11, "HSE06": -0.57, "DD-PBE0": -1.17, "HISS": -0.99, "HSE06, relaxed": -0.67}, "formation_energy_eV": {"r²SCAN": 4.61, "HSE06": 4.54, "DD-PBE0": 4.26, "HISS": 4.59, "HSE06, relaxed": 4.47}, "of_which_the_images'_correction_in_r²SCAN_eV": 0.05, "to_add_for_a_free_energy_eV": {"against": "1 bar of Cl₂ and 0.2 bar of O₂"}}], "between_the_charges'_forms_in_r²SCAN_Å": {"+1 and −1": 1.4}, "levels_from_the_conduction_edge_eV": {"(+1/−1)": {"r²SCAN": 2.31, "HSE06": 2.14, "DD-PBE0": 1.87, "HISS": 1.92, "HSE06, relaxed": 2.09}}, "stablest_of_these_charges_at_the_conduction_edge,_before_any_hop": {"r²SCAN": "+1", "HSE06": "+1", "DD-PBE0": "+1", "HISS": "+1", "HSE06, relaxed": "+1"}, "those_methods_agree_on_it": true, "formation_energy_of_this_site's_bare_vacancy,_before_any_settling_elsewhere,_by_charge_eV": {"+2": {"r²SCAN": 2.53, "HSE06": 2.75, "DD-PBE0": 3.31, "HISS": 4.01, "HSE06, relaxed": 2.8}, "0": {"r²SCAN": 3.07, "HSE06": 2.93, "DD-PBE0": 2.94, "HISS": 3.56, "HSE06, relaxed": 2.92}}, "if_it_parts_into_that_vacancy_and_a_distant_ion": {"added_ions_compared_in_this_cell": 1, "formation_energy_of_the_lowest_at_−1_eV": {"r²SCAN": -0.56, "HSE06": -0.57, "DD-PBE0": -0.86, "HISS": -1.55, "HSE06, relaxed": -0.6}, "its_sum_with_the_neutral_vacancy's_eV": {"r²SCAN": 2.51, "HSE06": 2.36, "DD-PBE0": 2.08, "HISS": 2.01, "HSE06, relaxed": 2.31}, "that_sum_over_the_searched_form_at_−1_eV": {"r²SCAN": -2.11, "HSE06": -2.18, "DD-PBE0": -2.18, "HISS": -2.58, "HSE06, relaxed": -2.15}, "level_(+1/−1)_with_that_sum,_from_the_conduction_edge_eV": {"r²SCAN": 1.26, "HSE06": 1.05, "DD-PBE0": 0.78, "HISS": 0.63, "HSE06, relaxed": 1.01}, "note": "The bare vacancy is shallow in r²SCAN, so the band may take its electrons."}, "notes": ["Adding this defect and undoing it lowered the cell by 0.44 eV in r²SCAN, so the search began again from the lower cell, in which the chosen O may have moved, and all values are counted from that.", "At charge +1, this is the form into which it settled while its hops were searched, 0.68 eV under the first search's lowest in r²SCAN. ", "At charge +1, it settled outside the places or the bonding that were searched, and the values are for where it went.", "At charge −1, in r²SCAN, the highest filled level lies over the conduction edge or within 0.3 eV of it, so in a larger cell the band may take its electrons.", "In r²SCAN, HSE06, DD-PBE0, HISS and relaxed HSE06 it's a shallow donor here, unless the ion can leave its site behind, and this form at −1 is at most metastable."], "note_on_the_runs": "A run of rough relaxations has up to four, with the time of all and the steps of the longest.", "run_times": ["rough r²SCAN relaxations of a search, in our DFT code, 61 runs (174 atoms): 64 to 2,475 s each on 4 vCPUs (AMD EPYC, Intel Xeon).", "relaxations with a learned potential, and not DFT, 2 runs (174 atoms): 6 to 7 s each on one shared H100.", "r²SCAN relaxation and single point, in our DFT code, 5 runs (174 atoms): 247 to 603 s each on 8 vCPUs (AMD EPYC, Intel Xeon).", "single points in HSE06, DD-PBE0, HISS, with the search for lower states, in our DFT code, 4 runs (174 atoms): 41 to 53 s each on one H100.", "HSE06 relaxation and single point, in our DFT code, 4 runs (174 atoms): 21 to 33 s each on one H100.", "r²SCAN force constants by finite differences, in our DFT code, 4 runs (174 atoms): 203 to 443 s each on 8 vCPUs (AMD EPYC, Intel Xeon).", "the molecule Cl₂ in each method, with its modes, in our DFT code (2 atoms): 284 s on 8 vCPUs (AMD EPYC 9755).", "the molecule O₂ in each method, in our DFT code (2 atoms): 76 s on one H200.", "rough r²SCAN relaxations of a search, in our DFT code (174 atoms): 108 s on 8 vCPUs (AMD EPYC).", "single points in r²SCAN, HSE06, DD-PBE0, HISS, with the search for lower states, in our DFT code (174 atoms): 137 s on one H100.", "single points in HSE06, with the search for lower states, in our DFT code (174 atoms): 42 s on one H100."]}